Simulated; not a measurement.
{"material": "amorphous Zn₀.₇Be₀.₃O₀.₆₁N₀.₂₆ on Ge", "family": "amorphous insulators on silicon, germanium and other cubic channels", "design": {"channel": "Ge", "host": "Zn", "guest": "Be", "share": 0.3, "nitrogen": 0.3}, "what": "one cell of amorphous Zn₀.₇Be₀.₃O₀.₆₁N₀.₂₆", "formula": "Be25Zn58N22O50", "method": "Quenched from the melt with the learned potential PET-MAD, which also gave the vibrations, and relaxed with its cell in r²SCAN (our DFT code). The gap with vibrations is from one snapshot, so its difference from the gap at rest is noisy. A gap is at Γ. It passes over one filled level for every 20 anions, and up to as many empty ones that are spread over fewer than ten atoms. The optical permittivity is from r²SCAN in VASP.", "check_against_measurements": {"summary": "This method failed its check, against internal photoemission from one group on 12 channels and photoemission from seven groups on silicon. Between channels, a change in the insulator's conduction edge over the channel's valence edge was 0.68 eV off (root mean square), where 0.5 was allowed and predicting no change gives 0.70. A change of insulator was 0.69 eV off for electrons, against 0.64, and 0.87 for holes, against 0.92. Without silica, both were about twice as far off as predicting no change. Against internal photoemission, the conduction edges of insulators other than silica lay 0.5 eV too low on silicon, on average, and 0.5 eV too high on germanium. Barriers for holes were 0.7 eV too high on average, and Al₂O₃'s and HfO₂'s on silicon 0.9 to 2.3 eV too high. Nine of the alloy channels weren't compared, SiGe among them. The channel's gap, which the barrier for electrons subtracts, is unchecked, as are the density, the permittivity and the bonds.", "properties": {}}, "caveats": ["By our own rule, a cell is partly crystallised if its cations' strongest Bragg peak is over half a perfect crystal's. Glassy ones have 0.15 to 0.4 of it, and some lie between.", "The hybrid's gaps of these glasses can miss those of real films by about 2 eV either way. Silica's is 9.9 eV against a measured 8.9 (Afanas'ev and Stesmans, 2000)."], "quench_ps": 15.6, "partly_crystallised": false, "density_g_cm3": 4.35, "optical_permittivity_zz": 4.189, "gap_ev": {"r2scan": 1.652, "hse06": 2.656, "dielectric_dependent_pbe0": 3.284, "dielectric_dependent_pbe0_with_vibrations": 2.96}, "cations": {"Be": {"anions_around": 3.32, "median_bond_angstrom": 1.594}, "Zn": {"anions_around": 3.31, "median_bond_angstrom": 1.955}}, "largest_force_left_ev_angstrom": 0.031, "structure_from_learned_potential": {"lattice_angstrom": [[12.51, 0.0, 0.0], [0.0, 12.51, 0.0], [0.0, 0.0, 12.51]], "sites_fractional": [["Be", 0.8834, 0.079, 0.135], ["Zn", 0.5089, 0.3895, 0.2585], ["O", 0.3257, 0.998, 0.5682], ["O", 0.5753, 0.0999, 0.247], ["N", 0.1422, 0.2882, 0.6896], ["O", 0.1448, 0.3925, 0.4358], ["Be", 0.102, 0.344, 0.3327], ["Zn", 0.2895, 0.6641, 0.2035], ["N", 0.9365, 0.1811, 0.5653], ["Zn", 0.869, 0.423, 0.7255], ["Zn", 0.0029, 0.2227, 0.7004], ["Be", 0.6594, 0.3919, 0.703], ["N", 0.4002, 0.2302, 0.8134], ["Zn", 0.0937, 0.1473, 0.1775], ["Zn", 0.0084, 0.6354, 0.7285], ["Zn", 0.7316, 0.2748, 0.1079], ["O", 0.5328, 0.8869, 0.2058], ["O", 0.3867, 0.9778, 0.776], ["Zn", 0.4304, 0.1606, 0.2913], ["N", 0.1527, 0.5748, 0.7427], ["Be", 0.4049, 0.0738, 0.5088], ["N", 0.7731, 0.5059, 0.4396], ["Zn", 0.8109, 0.9079, 0.0426], ["O", 0.1198, 0.0452, 0.4683], ["N", 0.7732, 0.3973, 0.1942], ["Zn", 0.771, 0.2206, 0.785], ["O", 0.9806, 0.3969, 0.0227], ["Be", 0.8513, 0.6579, 0.9248], ["Be", 0.6796, 0.8317, 0.7041], ["Be", 0.4188, 0.5095, 0.8775], ["Zn", 0.3893, 0.4583, 0.4686], ["Zn", 0.8228, 0.9581, 0.3501], ["O", 0.4942, 0.6158, 0.9224], ["O", 0.9647, 0.5018, 0.6435], ["Zn", 0.3708, 0.9202, 0.3934], ["O", 0.4534, 0.401, 0.9358], ["N", 0.0877, 0.8788, 0.3022], ["Be", 0.523, 0.5088, 0.6696], ["O", 0.9435, 0.7544, 0.6466], ["O", 0.5904, 0.7896, 0.7816], ["O", 0.1013, 0.2175, 0.3199], ["N", 0.4374, 0.048, 0.0317], ["Be", 0.6893, 0.8082, 0.878], ["Zn", 0.218, 0.1058, 0.3636], ["Zn", 0.727, 0.5241, 0.1118], ["O", 0.6002, 0.2696, 0.0253], ["N", 0.1461, 0.6308, 0.2305], ["Zn", 0.8342, 0.7156, 0.1209], ["Zn", 0.4609, 0.8537, 0.8085], ["Zn", 0.7514, 0.594, 0.3241], ["O", 0.6638, 0.3427, 0.8208], ["N", 0.9181, 0.1995, 0.8264], ["Be", 0.42, 0.8254, 0.2059], ["O", 0.2156, 0.1139, 0.8976], ["O", 0.2727, 0.3045, 0.9798], ["O", 0.0987, 0.2234, 0.0454], ["Be", 0.5566, 0.3966, 0.014], ["Zn", 0.8078, 0.2508, 0.5363], ["O", 0.153, 0.8611, 0.5059], ["Zn", 0.5485, 0.9451, 0.0406], ["Be", 0.143, 0.5027, 0.214], ["O", 0.6445, 0.5349, 0.725], ["Be", 0.1915, 0.9722, 0.5586], ["Zn", 0.289, 0.5633, 0.6687], ["Zn", 0.0301, 0.1759, 0.4518], ["Zn", 0.411, 0.6797, 0.4939], ["N", 0.5162, 0.3974, 0.4039], ["Zn", 0.3748, 0.0819, 0.8899], ["Zn", 0.923, 0.3976, 0.1755], ["O", 0.8401, 0.4528, 0.87], ["N", 0.9479, 0.8031, 0.0699], ["N", 0.3014, 0.5763, 0.5127], ["Be", 0.3036, 0.9841, 0.6883], ["O", 0.6583, 0.4731, 0.9823], ["Zn", 0.9495, 0.2377, 0.9734], ["Zn", 0.2051, 0.3145, 0.5528], ["N", 0.5252, 0.1242, 0.5305], ["O", 0.7655, 0.3431, 0.6501], ["N", 0.7167, 0.661, 0.1982], ["N", 0.3629, 0.0748, 0.3865], ["Zn", 0.1125, 0.4332, 0.7118], ["N", 0.0797, 0.8865, 0.8743], ["O", 0.7389, 0.698, 0.9118], ["Zn", 0.5852, 0.7331, 0.201], ["Zn", 0.634, 0.6003, 0.8667], ["Zn", 0.216, 0.8321, 0.8974], ["Zn", 0.6538, 0.6555, 0.6258], ["Zn", 0.6054, 0.8509, 0.4731], ["O", 0.7272, 0.2366, 0.4111], ["Be", 0.1982, 0.204, 0.9756], ["Zn", 0.6279, 0.1188, 0.4076], ["O", 0.1259, 0.7052, 0.978], ["O", 0.2304, 0.451, 0.1461], ["N", 0.6716, 0.8971, 0.9778], ["N", 0.6958, 0.7937, 0.5806], ["Zn", 0.0874, 0.7298, 0.3339], ["Zn", 0.9086, 0.5438, 0.5048], ["Zn", 0.0285, 0.9818, 0.9796], ["Be", 0.0233, 0.7727, 0.9382], ["Zn", 0.2394, 0.2099, 0.7762], ["O", 0.8744, 0.5832, 0.0265], ["Zn", 0.0611, 0.7593, 0.5541], ["Zn", 0.5838, 0.1079, 0.6636], ["N", 0.9225, 0.9231, 0.4625], ["O", 0.8557, 0.1894, 0.0937], ["Zn", 0.9334, 0.0272, 0.5778], ["Be", 0.5931, 0.9785, 0.2669], ["O", 0.2062, 0.0401, 0.2072], ["O", 0.179, 0.9807, 0.6895], ["O", 0.0539, 0.4192, 0.2475], ["N", 0.4313, 0.7013, 0.1747], ["O", 0.8277, 0.9836, 0.1962], ["O", 0.3168, 0.5666, 0.9367], ["O", 0.4258, 0.2676, 0.1893], ["Zn", 0.3562, 0.3796, 0.0987], ["Zn", 0.7526, 0.3693, 0.3434], ["N", 0.6522, 0.1193, 0.7916], ["Be", 0.3825, 0.6695, 0.9196], ["Zn", 0.9856, 0.9001, 0.192], ["Zn", 0.6217, 0.4806, 0.4818], ["Be", 0.3725, 0.3129, 0.9077], ["O", 0.3534, 0.7829, 0.8944], ["Be", 0.0659, 0.9268, 0.4263], ["O", 0.3554, 0.3256, 0.5565], ["O", 0.4154, 0.5027, 0.7439], ["O", 0.0021, 0.0406, 0.1156], ["O", 0.4627, 0.8089, 0.4397], ["Be", 0.9061, 0.4784, 0.9711], ["O", 0.7636, 0.8745, 0.7806], ["Zn", 0.1322, 0.3765, 0.0571], ["O", 0.8765, 0.0056, 0.9266], ["O", 0.3133, 0.8722, 0.2453], ["Zn", 0.1619, 0.5461, 0.4587], ["Be", 0.7227, 0.42, 0.8933], ["Zn", 0.4711, 0.5941, 0.0764], ["O", 0.5554, 0.3844, 0.6314], ["Zn", 0.5595, 0.2274, 0.8621], ["Be", 0.1976, 0.9205, 0.2512], ["O", 0.9457, 0.706, 0.8597], ["Be", 0.9157, 0.069, 0.8274], ["Zn", 0.9137, 0.8465, 0.777], ["O", 0.9676, 0.9979, 0.7318], ["Zn", 0.5077, 0.2771, 0.5045], ["Zn", 0.8394, 0.8242, 0.544], ["Zn", 0.5168, 0.1648, 0.1015], ["Zn", 0.4184, 0.3332, 0.6998], ["Zn", 0.328, 0.0277, 0.1269], ["Be", 0.0859, 0.9601, 0.7645], ["O", 0.5048, 0.4535, 0.123], ["O", 0.5273, 0.5875, 0.5629], ["O", 0.034, 0.6348, 0.4557], ["Zn", 0.1795, 0.5968, 0.8884], ["Zn", 0.7076, 0.0043, 0.8703], ["O", 0.6622, 0.9574, 0.3712], ["Zn", 0.0625, 0.6954, 0.1173]]}, "structure_after_r2scan": {"lattice_angstrom": [[12.386, 0.023, -0.073], [0.023, 12.609, 0.164], [-0.073, 0.164, 12.53]], "sites_fractional": [["Be", 0.8803, 0.0763, 0.1303], ["Zn", 0.5094, 0.3886, 0.2581], ["O", 0.3254, 0.9966, 0.571], ["O", 0.5755, 0.0995, 0.245], ["N", 0.1402, 0.2963, 0.6908], ["O", 0.1447, 0.3931, 0.4294], ["Be", 0.101, 0.3413, 0.3297], ["Zn", 0.2938, 0.6599, 0.2065], ["N", 0.9382, 0.1805, 0.567], ["Zn", 0.8694, 0.422, 0.7258], ["Zn", 0.0023, 0.2256, 0.7014], ["Be", 0.6601, 0.3914, 0.7027], ["N", 0.3995, 0.2346, 0.8156], ["Zn", 0.0894, 0.1452, 0.1797], ["Zn", 0.0046, 0.6374, 0.7315], ["Zn", 0.7294, 0.2733, 0.1091], ["O", 0.5344, 0.8862, 0.206], ["O", 0.3863, 0.9816, 0.7797], ["Zn", 0.4301, 0.1602, 0.2906], ["N", 0.1521, 0.5808, 0.7436], ["Be", 0.4049, 0.0696, 0.5091], ["N", 0.7722, 0.5005, 0.4388], ["Zn", 0.8102, 0.9011, 0.0416], ["O", 0.1192, 0.0424, 0.4684], ["N", 0.7707, 0.3939, 0.194], ["Zn", 0.7708, 0.2203, 0.7858], ["O", 0.9793, 0.3943, 0.0214], ["Be", 0.8539, 0.6592, 0.9261], ["Be", 0.6794, 0.8308, 0.7027], ["Be", 0.4191, 0.5126, 0.8763], ["Zn", 0.3882, 0.459, 0.4675], ["Zn", 0.8235, 0.9602, 0.3475], ["O", 0.4966, 0.6162, 0.9224], ["O", 0.9635, 0.5062, 0.6459], ["Zn", 0.3724, 0.9188, 0.3896], ["O", 0.4518, 0.4037, 0.9361], ["N", 0.0875, 0.8781, 0.3045], ["Be", 0.5236, 0.5102, 0.6691], ["O", 0.9463, 0.759, 0.6489], ["O", 0.5894, 0.7883, 0.779], ["O", 0.0992, 0.2161, 0.3201], ["N", 0.4356, 0.0495, 0.0331], ["Be", 0.6876, 0.8072, 0.8753], ["Zn", 0.2172, 0.1024, 0.3639], ["Zn", 0.7261, 0.5214, 0.1094], ["O", 0.5977, 0.2705, 0.0248], ["N", 0.1506, 0.6265, 0.2413], ["Zn", 0.8395, 0.71, 0.1227], ["Zn", 0.4638, 0.8584, 0.8109], ["Zn", 0.7493, 0.5886, 0.322], ["O", 0.6656, 0.342, 0.8209], ["N", 0.9194, 0.1969, 0.8278], ["Be", 0.4213, 0.8242, 0.205], ["O", 0.2114, 0.1187, 0.8985], ["O", 0.2718, 0.3058, 0.9794], ["O", 0.0995, 0.2238, 0.0486], ["Be", 0.557, 0.3971, 0.0129], ["Zn", 0.8065, 0.2509, 0.5386], ["O", 0.1536, 0.8587, 0.5095], ["Zn", 0.5475, 0.9475, 0.0366], ["Be", 0.1453, 0.5011, 0.2132], ["O", 0.6461, 0.5343, 0.7246], ["Be", 0.1915, 0.969, 0.5599], ["Zn", 0.287, 0.5649, 0.666], ["Zn", 0.0277, 0.1729, 0.4507], ["Zn", 0.4085, 0.6778, 0.4902], ["N", 0.5146, 0.3968, 0.4035], ["Zn", 0.3725, 0.085, 0.8907], ["Zn", 0.9212, 0.3933, 0.1726], ["O", 0.8409, 0.4552, 0.8684], ["N", 0.9505, 0.8009, 0.0725], ["N", 0.2983, 0.5754, 0.5097], ["Be", 0.3027, 0.9857, 0.6908], ["O", 0.6597, 0.471, 0.9794], ["Zn", 0.9492, 0.2383, 0.9728], ["Zn", 0.2014, 0.3211, 0.5531], ["N", 0.5248, 0.123, 0.5301], ["O", 0.7659, 0.3435, 0.6497], ["N", 0.7177, 0.6558, 0.1939], ["N", 0.3642, 0.0706, 0.3853], ["Zn", 0.1127, 0.4402, 0.7131], ["N", 0.0822, 0.8886, 0.8797], ["O", 0.7406, 0.6982, 0.9084], ["Zn", 0.5903, 0.737, 0.196], ["Zn", 0.6354, 0.6008, 0.864], ["Zn", 0.2203, 0.8356, 0.9024], ["Zn", 0.6554, 0.6547, 0.6236], ["Zn", 0.6055, 0.849, 0.4715], ["O", 0.7263, 0.2336, 0.4123], ["Be", 0.1973, 0.2058, 0.9772], ["Zn", 0.627, 0.1158, 0.4075], ["O", 0.1302, 0.7063, 0.9853], ["O", 0.2316, 0.4565, 0.1409], ["N", 0.6682, 0.8908, 0.9765], ["N", 0.6976, 0.7928, 0.5811], ["Zn", 0.0885, 0.7301, 0.3369], ["Zn", 0.9061, 0.5423, 0.5057], ["Zn", 0.0322, 0.9858, 0.9798], ["Be", 0.0266, 0.7751, 0.9434], ["Zn", 0.2394, 0.2177, 0.7784], ["O", 0.8764, 0.5811, 0.0261], ["Zn", 0.0658, 0.7524, 0.5573], ["Zn", 0.5833, 0.1098, 0.6646], ["N", 0.9235, 0.9273, 0.4621], ["O", 0.854, 0.1889, 0.0933], ["Zn", 0.9335, 0.027, 0.5793], ["Be", 0.594, 0.9785, 0.2651], ["O", 0.205, 0.04, 0.2092], ["O", 0.1773, 0.9789, 0.6899], ["O", 0.0557, 0.4163, 0.2409], ["N", 0.4338, 0.7013, 0.1733], ["O", 0.8245, 0.9811, 0.1931], ["O", 0.3175, 0.5692, 0.9334], ["O", 0.4247, 0.2694, 0.1893], ["Zn", 0.357, 0.3828, 0.0956], ["Zn", 0.7508, 0.3663, 0.3433], ["N", 0.6506, 0.1203, 0.7937], ["Be", 0.3844, 0.6706, 0.9184], ["Zn", 0.9835, 0.8992, 0.1926], ["Zn", 0.6209, 0.4767, 0.4852], ["Be", 0.3719, 0.3161, 0.908], ["O", 0.3574, 0.7852, 0.8974], ["Be", 0.0651, 0.9254, 0.4285], ["O", 0.3543, 0.3256, 0.5565], ["O", 0.4163, 0.5054, 0.7433], ["O", 0.0006, 0.0394, 0.1144], ["O", 0.4619, 0.8062, 0.4371], ["Be", 0.9067, 0.4787, 0.9697], ["O", 0.762, 0.8763, 0.7795], ["Zn", 0.1316, 0.3757, 0.0594], ["O", 0.8741, 0.0043, 0.9285], ["O", 0.3134, 0.8723, 0.2403], ["Zn", 0.1599, 0.5468, 0.4459], ["Be", 0.7236, 0.4201, 0.8912], ["Zn", 0.4755, 0.5955, 0.0769], ["O", 0.5554, 0.3869, 0.6311], ["Zn", 0.5594, 0.228, 0.8633], ["Be", 0.1967, 0.9204, 0.2507], ["O", 0.9492, 0.7093, 0.8636], ["Be", 0.9142, 0.0674, 0.8284], ["Zn", 0.9132, 0.8466, 0.7777], ["O", 0.9655, 0.9979, 0.7348], ["Zn", 0.5039, 0.2744, 0.5021], ["Zn", 0.8414, 0.8268, 0.5435], ["Zn", 0.5134, 0.1661, 0.101], ["Zn", 0.419, 0.3356, 0.699], ["Zn", 0.3283, 0.0246, 0.1302], ["Be", 0.0857, 0.961, 0.7673], ["O", 0.5083, 0.4535, 0.1218], ["O", 0.5279, 0.5877, 0.5608], ["O", 0.0303, 0.6359, 0.4571], ["Zn", 0.1768, 0.6026, 0.8901], ["Zn", 0.7079, 0.0023, 0.8704], ["O", 0.6621, 0.957, 0.3711], ["Zn", 0.0676, 0.6951, 0.1242]]}, "run_times": ["r²SCAN and HSE06 on the channel's crystal in our DFT code (8 atoms): 44 s on 16 vCPUs (Intel Xeon).", "melt, quench and vibrations of the glass with PET-MAD, 6 runs (155 atoms): 3,499 to 4,395 s each on 4 vCPUs (AMD EPYC, Intel Xeon).", "r²SCAN relaxation of the glass in our DFT code, 6 runs (155 atoms): 260 to 1,601 s each on 16 vCPUs (AMD EPYC, Intel Xeon).", "levels of the glass in our DFT code, once with HSE06 and twice with dielectric-dependent PBE0, 6 runs (155 atoms): 581 to 1,586 s each on 16 vCPUs (AMD EPYC, Intel Xeon).", "melt and quench of the insulator on the channel with PET-MAD, 10 runs (289 atoms): 755 to 1,729 s each on 16 vCPUs (AMD EPYC, Intel Xeon).", "r²SCAN relaxation of the stack in our DFT code, 10 runs (289 atoms): 362 to 996 s each on 16 vCPUs (AMD EPYC, Intel Xeon)."]}